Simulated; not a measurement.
{"formula": "Pd6CuAg", "space_group": "P4/mmm", "property": "plasma frequency and Fermi velocity", "method": {"name": "r²SCAN", "program": "The DFT code and BoltzTraP2 26.3.1", "known_error": "In our tests on 28 metals, its plasma frequencies missed the measured ones by 13% in the median and were mostly too high, most of all in the magnets Fe and FeSn, at 1.7 and 2.6 times the measured."}, "notes": ["BoltzTraP2 interpolated the bands from 15356 irreducible k-points. The sums over the Fermi surface are at 300 K, without spin–orbit coupling. The plasma frequency is Drude's, unscreened. All electrons are taken to have one mean free path λ, which isn't calculated. Correlations that make electrons heavier are left out.", "These are the figures of the magnetic order that is given, and can change much with that order."], "caution": "The crystal's structure or ground state is in some doubt; see the notes after the results.", "values": {"plasma_frequency_eV": 6.03, "rms_fermi_velocity_1e5_m_per_s": 4.39, "resistivity_times_mean_free_path_1e-16_ohm_m2": 7.55, "lowest_plasma_frequency_eV": 5.93, "highest_plasma_frequency_eV": 6.08, "resistivity_times_mean_free_path_along_best_axis_1e-16_ohm_m2": 7.45, "resistivity_times_mean_free_path_along_worst_axis_1e-16_ohm_m2": 7.75, "spin_polarisation_of_current_percent": 9}, "structure": {"cell": {"a": 3.894, "c": 7.8}, "sites": [["Pd", "1a", 0, 0, 0], ["Pd", "1b", 0, 0, 0.5], ["Pd", "4i", 0, 0.5, 0.2404], ["Cu", "1c", 0.5, 0.5, 0], ["Ag", "1d", 0.5, 0.5, 0.5]], "relaxed_in": "r²SCAN", "starting_structure": "a calculated one from the Alexandria database"}, "ground_state": {"method": "r²SCAN", "program": "dft", "energy_above_hull_meV_per_atom": 7, "magnetic_order": "ferromagnetic", "kind_of_order_is_decided_in_this_method": false}, "notes_on_the_results": {"notes": ["The plasma frequency is 6.08 eV in the ab plane and 5.93 along c, with a root mean square of 6.03.", "The resistivity times λ is 7.45 × 10⁻¹⁶ Ω m² in the ab plane and 7.75 along c, with a harmonic mean of 7.55.", "The mean plasma frequency is 4.44 eV for the majority spin and 4.08 eV for the minority spin, which add in squares. In these sums the two spins have 0.50 and 0.56 states per eV and atom, with root-mean-square velocities of 4.72 and 4.08 × 10⁵ m/s. With one relaxation time, the current's spin polarisation is 9%, in favour of the majority spin.", "The remaining notes are on the crystal's structure and ground state.", "The magnetic order is undecided, since the lowest states are too close to rank with confidence. DFT often gives a metal weak moments that the real one lacks, so this one's may not be real."]}, "run_times": {"this_property": ["r²SCAN single point with band energies, 66 runs (8 atoms, 810 k-points, spin-polarised): from 15 s (bands at 459 k-points) to 32 s (bands at 320 k-points) on 16 vCPUs (AMD EPYC), summing to 26 min.", "BoltzTraP2, band interpolation and Boltzmann transport, 5 runs (8 atoms): from 23 s (16 bands, 72 irreducible k-points) to 85 s (17 bands, 2,754 irreducible k-points) on 4 vCPUs (Intel Xeon), summing to 3.2 min.", "BoltzTraP2, band interpolation and Boltzmann transport, 2 runs (8 atoms, 17 bands): 5.7 min (7,500 irreducible k-points) and 24 min (15,356 irreducible k-points) on 32 vCPUs (AMD EPYC).", "Together these used 23 vCPU-hours."]}}